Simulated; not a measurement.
{"formula": "V2WMo", "space_group": "F-43m", "property": "Bader charges", "method": {"name": "r²SCAN, with Bader's analysis of the density", "program": "our DFT code", "known_error": "In our tests on over 100 crystals, our DFT code's and VASP's mean charges of an element differed by 0.01 e in the median, and by about 0.3 e at most, in perchlorates, where our DFT code's match a calculation with all the electrons."}, "notes": ["A Bader charge is not an oxidation state: in a salt it's usually smaller, and in an alloy it also counts how the atoms share the space.", "Our own script averages the atoms' charges, and gives any maximum of the density on a bond between two like atoms of a non-metal or metalloid to those atoms.", "Electrons between the atoms, as in an electride, count as an atom's unless the density has a maximum there.", "The values leave out spin–orbit coupling."], "caution": "The crystal's structure or ground state is in some doubt; see the notes after the results.", "structure": {"cell": {"a": 6.141}, "sites": [["V", "4a", 0, 0, 0], ["V", "4c", 0.25, 0.25, 0.25], ["W", "4b", 0.5, 0.5, 0.5], ["Mo", "4d", 0.75, 0.75, 0.75]], "relaxed_in": "r²SCAN", "starting_structure": "a calculated one from the Open Quantum Materials Database"}, "values": {"mean_charges_e": {"V": 0.63, "W": -0.81, "Mo": -0.46}, "mean_basin_volumes_Å3": {"V": 11.0, "W": 19.0, "Mo": 16.9}}, "ground_state": {"method": "r²SCAN", "program": "our DFT code", "energy_above_hull_meV_per_atom": 18, "magnetic_order": "none"}, "notes_on_the_results": {"notes": ["The remaining notes are on the crystal's structure and ground state.", "Another structure of this formula, one from the Materials Project in space group Fm-3m, lies 8 meV per atom below the crystal."]}, "run_times": {"this_property": ["Our DFT code, r²SCAN single point with Bader charges (4 atoms, 15×15×15 k-mesh): 28 s on 4 vCPUs (Intel Xeon)."]}}